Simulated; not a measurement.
{"formula": "AuSn", "space_group": "Fddd", "property": "relaxed structure and formation energy", "method": {"name": "r²SCAN", "program": "dft", "known_error": "On alloys and other crystals with few anions or none in our tests, it missed measured formation enthalpies by 0.05 eV per atom and volumes by 1.5% on average. Its competing phases and elements may have used any of our builds. Put on one zero, their energies agreed within 0.13 meV per atom in nine of ten, but about one magnetic run in fifty ended in another state."}, "notes": ["A learned potential took the relaxation's first steps, and DFT finished it. No distortion of lower symmetry was looked for, except any that an order of spins or orbitals brings, so the crystal may be unstable against one.", "The values with spin–orbit coupling rest on a further run, with no atom moved. All the others leave it out.", "The hull is built from a list of measured and predicted phases of these elements, in the same method. Most of those were relaxed by a learned potential and then loosely by DFT, which in a few left the potential's cell as it was.", "In our tests the cohesive energies of 22 transition metals missed by 0.4 eV per atom on average, and a compound carries its elements' errors in proportion.", "The states at the Fermi level are averaged over about 0.1 eV.", "The formation energy is relative to fcc Au and grey Sn.", "r²SCAN puts grey tin, the reference for Sn, about 0.1 eV per atom too far below white tin, the metal (against the real difference in Mehl et al., arXiv:2010.07168). So a metal's formation energy can be about 0.1 eV too high for each Sn atom, as our fit to measured intermetallics also finds, with a wide scatter. That changes its energy above the hull only where elemental Sn is a competing phase."], "caution": "Some of these results are doubtful; see the notes after them.", "values": {"formation_energy_eV_per_atom": -0.089, "energy_above_hull_meV_per_atom": 41, "cohesive_energy_eV_per_atom": 3.43, "band_gap_eV": 0.0, "states_at_fermi_level_per_eV_per_atom": 0.46, "unenhanced_sommerfeld_coefficient_mJ_per_K2_per_mol_of_atoms": 1.09, "density_g_per_cm3": 11.69, "volume_Å3_per_atom": 22.43, "magnetic_order": "none", "formation_energy_with_spin_orbit_eV_per_atom": -0.088, "band_gap_with_spin_orbit_eV": 0.0, "states_at_fermi_level_with_spin_orbit_per_eV_per_atom": 0.47, "dimensions_of_bonding": 3, "is_polar": false, "nearest_neighbours_Å": {"Au–Sn": 2.82}, "neighbours": {"Au": "6 Sn (2 at 2.82, 2 at 2.89 and 2 at 2.90 Å) and 1 Au at 2.96 Å", "Sn": "6 Au (2 at 2.82, 2 at 2.89 and 2 at 2.90 Å) [octahedron, angles 62 to 100°]"}, "shortest_distances_of_other_pairs_Å": {"Sn–Sn": 3.68}, "lowest_mixture_of_other_formulas": [{"formula": "Au2Sn3", "space_group": "Pnma", "share_of_atoms": 0.625, "formation_energy_eV_per_atom": -0.115, "structure_is_from": "our own calculations"}, {"formula": "Au2Sn", "space_group": "Pnma", "share_of_atoms": 0.375, "formation_energy_eV_per_atom": -0.068, "structure_is_from": "Alexandria"}], "energy_above_that_mixture_meV_per_atom": 8}, "measured": ["Measured on AuSn (B8_1, P63/mmc): band gap 0 eV (a metal, no gap).", "Measured on AuSn (NiAs type, P63/mmc): density 11.6 g/cm³.", "Measured on AuSn (δ, NiAs type, P63/mmc): density 11.74 g/cm³.", "Measured on AuSn (P63/mmc): formation enthalpy -30.5 kJ/mol (at 273 K, by metal solution calorimetry).", "Measured on AuSn (Δ, P63/mmc): formation enthalpy -30.45 kJ/mol (273 K).", "Measured on AuSn (hexagonal, P63/mmc): formation enthalpy -30.5 kJ/mol (298 K).", "Measured on SnAu (P63/mmc): volume 22.35 Å³/atom (diffraction)."], "structure": {"origin_choice": 2, "cell": {"a": 7.24, "b": 8.652, "c": 11.459}, "sites": [["Au", "16e", 0.3297, 0.125, 0.125], ["Sn", "16f", 0.125, 0.4118, 0.125]], "relaxed_in": "r²SCAN", "before_relaxation": {"source": "a calculated one from the Alexandria database", "space_group": "Fddd", "origin_choice": 2, "cell": {"a": 7.258, "b": 8.897, "c": 11.504}, "sites": [["Au", "16e", 0.3294, 0.125, 0.125], ["Sn", "16f", 0.125, 0.4107, 0.125]]}}, "notes_on_the_results": {"notes": ["In a separate calculation of its elastic constants at 0 K, a strain lowered the structure's energy, so it came out mechanically unstable. These values are for it undistorted.", "The crystal lies 41 meV per atom above another structure of this formula, a measured one (COD 1510301) in space group P6_3/mmc. That structure has a formation energy of −0.130 eV per atom and 23.0 Å³ per atom, and is listed with 4 atoms in its primitive cell. On its own mesh of k-points, that structure's gap is zero in r²SCAN.", "No lower state came from starting with parallel spins."]}, "run_times": {"relaxation_and_ground_state": ["The learned potential PET-MAD, first guess at the structure, which DFT may not use (8 atoms): 20 s on 4 vCPUs (AMD EPYC).", "r²SCAN single point, 5 runs (8 atoms): from 8 s (189 k-points, light settings) to 18 s (576 k-points) on 4 vCPUs (AMD EPYC), summing to 68 s.", "r²SCAN relaxation (8 atoms, 200 k-points, 6 steps): 10 s on 16 vCPUs (AMD EPYC).", "r²SCAN single point with band energies (8 atoms, 245 k-points, bands at 223 k-points): 12 s on 16 vCPUs (AMD EPYC).", "r²SCAN single point with density of states (8 atoms, 5×5×5 k-mesh, 10×10×10 k-mesh for the density of states): 9 s on 16 vCPUs (AMD EPYC).", "r²SCAN+SOC single point with density of states (8 atoms, 5×5×5 k-mesh, 10×10×10 k-mesh for the density of states): 25 s on 16 vCPUs (AMD EPYC).", "Together these used 21 vCPU-minutes."]}}